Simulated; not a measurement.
{"formula": "FeGe", "space_group": "C2/m", "property": "relaxed structure and formation energy", "method": {"name": "r²SCAN", "program": "dft", "known_error": "On magnetic metals in our tests, it missed measured formation enthalpies by 0.08 eV per atom and volumes by 2% on average. Its competing phases and elements may have used one too. Put on one zero, their energies agreed within 0.13 meV per atom in nine of ten, but about one magnetic run in fifty ended in another state."}, "notes": ["A learned potential took the relaxation's first steps, and DFT finished it. No distortion of lower symmetry was looked for, except any that an order of spins or orbitals brings, so the crystal may be unstable against one.", "The hull is built from a list of measured and predicted phases of these elements, in the same method. Most of those were relaxed by a learned potential and then loosely by DFT, which in a few left the potential's cell as it was.", "In our tests the cohesive energies of 22 transition metals missed by 0.4 eV per atom on average, and a compound carries its elements' errors in proportion.", "The states at the Fermi level are averaged over about 0.1 eV.", "A label such as Fe1 counts that element's sites, in the structure's order.", "The formation energy is relative to ferromagnetic bcc Fe and diamond Ge.", "A real form can lie above another if it is made at high pressure or temperature. DFT can also misrank two forms, as r²SCAN puts rutile above anatase, and hcp Co above bcc.", "r²SCAN puts the magnetic metals Cr, Fe and Co too low in energy beside many of their compounds, so one that has been made can seem unstable, most of all where that element is among its competing phases. In our tests, the formation energies of CoSb, Co₂P, Zr₂Co, HfCo₂, FeGe, FeSi and Cr₃Si lay about 0.1 to 0.2 eV per atom above measured ones, but those of Pt's alloys with Cr or Fe (CrPt₃, FePt, FePt₃ and Fe₃Pt) lay about as far below.", "r²SCAN can give a metal moments that are too large, or that the real one lacks, and can choose the wrong order."], "values": {"formation_energy_eV_per_atom": 0.028, "energy_above_hull_meV_per_atom": 79, "cohesive_energy_eV_per_atom": 4.24, "band_gap_eV": 0.0, "states_at_fermi_level_per_eV_per_atom": 0.45, "unenhanced_sommerfeld_coefficient_mJ_per_K2_per_mol_of_atoms": 1.06, "density_g_per_cm3": 7.52, "volume_Å3_per_atom": 14.18, "magnetic_order": "ferromagnetic", "kind_of_order_is_decided_in_this_method": true, "net_moment_μB_per_formula_unit": 2.27, "dimensions_of_bonding": 3, "is_polar": false, "nearest_neighbours_Å": {"Fe–Ge": 2.45, "Fe–Fe": 2.47}, "neighbours": {"Fe1": "4 Fe (2 at 2.47 and 2 at 2.62 Å) and 6 Ge (4 at 2.49 and 2 at 2.50 Å)", "Fe2": "6 Ge (4 at 2.47 and 2 at 2.48 Å) and 4 Fe (2 at 2.47 and 2 at 2.62 Å)", "Fe3": "7 Ge at 2.45 to 2.81 Å and 4 Fe (2 at 2.49 and 2 at 2.62 Å)", "Ge1": "6 Fe at 2.45 to 2.76 Å and 2 Ge at 2.66 Å", "Ge2": "7 Fe at 2.47 to 2.81 Å and 2 Ge at 2.87 and 2.92 Å"}, "lowest_mixture_of_other_formulas": [{"formula": "Fe3Ge", "space_group": "Pm-3m", "share_of_atoms": 0.667, "formation_energy_eV_per_atom": -0.075, "structure_is_from": "the Materials Project"}, {"formula": "Ge", "share_of_atoms": 0.333}], "energy_above_that_mixture_meV_per_atom": 79}, "measured": ["The measured magnetic order is antiferromagnetic (quoted by Kúkoľová et al., CrystEngComm, 2021).", "A real order can be non-collinear, or repeat over a longer distance than any of the few arrangements that are calculated.", "Measured on FeGe (P213): Sommerfeld coefficient 5.3 mJ/(K² mol of atoms) (at low temperatures, from the heat capacity, on single crystals).", "Measured on FeGe (hexagonal kagome (CoSn type), P6/mmm): band gap 0 eV (metallic, no gap).", "Measured on FeGe (cubic B20, P213): saturation moment per atom 0.5 μB.", "Measured on FeGe (B20, P213): saturation moment per atom 0.5 μB (bulk, field-saturated helimagnet).", "Measured on FeGe (P213): volume 12.89 Å³/atom (diffraction)."], "structure": {"cell": {"a": 11.754, "b": 4.028, "c": 4.947, "beta": 104.42}, "sites": [["Fe", "2a", 0, 0, 0], ["Fe", "2c", 0, 0, 0.5], ["Fe", "4i", 0.2031, 0, 0.3712], ["Ge", "4i", 0.1898, 0, 0.8573], ["Ge", "4i", 0.4339, 0, 0.7076]], "relaxed_in": "r²SCAN", "before_relaxation": {"source": "a calculated one from the Materials Project", "space_group": "C2/m", "cell": {"a": 11.647, "b": 3.966, "c": 4.895, "beta": 104.13}, "sites": [["Fe", "2a", 0, 0, 0], ["Fe", "2c", 0, 0, 0.5], ["Fe", "4i", 0.2059, 0, 0.3643], ["Ge", "4i", 0.1877, 0, 0.8489], ["Ge", "4i", 0.4313, 0, 0.7074]]}}, "notes_on_the_results": {"notes": ["Another structure of this formula, one from the Materials Project in space group P6/mmm, lies 20 meV per atom below the crystal. That structure has a formation energy of 0.009 eV per atom and 14.7 Å³ per atom, and is listed with 6 atoms in its primitive cell. On its own mesh of k-points, that structure's gap is zero in r²SCAN. The Materials Project or the COD lists a sample in that space group.", "Another structure of this formula, a measured one (COD 1524803) in space group P2_13, lies 85 meV per atom above the crystal.", "The relaxed crystal is itself among the listed phases, one from the Materials Project, and the Materials Project or the COD lists a sample in its space group."]}, "run_times": {"relaxation_and_ground_state": ["r²SCAN single point, 21 runs: from 9 s (8 atoms, 420 k-points, spin-polarised, light settings) to 2.2 min (8 atoms, 800 k-points, spin-polarised) on 4 vCPUs, summing to 14 min.", "r²SCAN single point, 2 runs (spin-polarised, light settings): 9 s (8 atoms, 420 k-points) and 12 s (16 atoms, 240 k-points) on 16 vCPUs.", "r²SCAN single point, 2 runs (16 atoms, spin-polarised): 3 s (240 k-points, light settings) and 5 s (400 k-points) on one H100 GPU.", "r²SCAN relaxation, 3 runs (spin-polarised): from 49 s (8 atoms, 800 k-points, 4 steps) to 9.7 min (16 atoms, 168 k-points, 9 steps) on 4 vCPUs, summing to 11 min.", "r²SCAN relaxation (8 atoms, 360 k-points, spin-polarised, 7 steps): 44 s on 16 vCPUs (Intel Xeon).", "r²SCAN relaxation, 2 runs (16 atoms, spin-polarised): 4 s (168 k-points, 4 steps) and 5 s (192 k-points, 6 steps) on one H100 GPU.", "r²SCAN single point, with its SCF unconverged (8 atoms, 420 k-points, spin-polarised, light settings): 5.7 min on 4 vCPUs (Intel Xeon 6975P-C).", "r²SCAN single point (8 atoms, 420 k-points, spin-polarised, light settings): 61 s on one H100 GPU.", "r²SCAN single point with band energies (8 atoms, 800 k-points, bands at 516 k-points, spin-polarised): 23 s on 16 vCPUs (AMD EPYC).", "Together these used 2.5 vCPU-hours and 77 s of an H100."]}}